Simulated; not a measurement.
{"formula": "RhV3S6", "space_group": "P-1", "property": "magnetic ground state among collinear orders", "method": {"name": "r²SCAN", "program": "dft", "known_error": "On metals of V to Ni other than oxides and halides in our tests, it told rightly whether a magnet has a net moment or is an antiferromagnet in 82 of 96, made strong magnets' net moments 14% too large on average, and gave moments to 13 of 22 that have no magnetic order. Its competing phases and elements may have used one too. Put on one zero, their energies agreed within 0.13 meV per atom in nine of ten, but about one magnetic run in fifty ended in another state."}, "notes": ["The moments are spins alone, and a site's is that within a sphere whose radius is about 0.4 of its atom's shortest bond.", "A label such as V1 counts that element's sites, in the structure's order.", "Plain r²SCAN's moments in the antiferromagnetic metals that we tested were about right where the measured ones are large, but 1 to 2 μB too high where those are about 2 μB or less. Plain r²SCAN also gives moments, small or large, to many metals that have no magnetic order."], "caution": "Some of these results are doubtful; see the notes after them.", "structure": {"cell": {"a": 5.844, "b": 5.91, "c": 6.522, "alpha": 90.22, "beta": 116.41, "gamma": 120.05}, "sites": [["Rh", "1a", 0, 0, 0], ["V", "1g", 0, 0.5, 0.5], ["V", "2i", 0.3513, 0.1745, 0.5157], ["S", "2i", 0.1584, 0.9132, 0.7462], ["S", "2i", 0.1577, 0.7457, 0.2449], ["S", "2i", 0.4986, 0.5899, 0.7507]], "relaxed_in": "r²SCAN", "starting_structure": "a calculated one from the Alexandria database"}, "values": {"magnetic_order": "antiferromagnetic", "kind_of_order_is_decided_in_this_method": true, "net_moment_μB_per_formula_unit": 0.0, "site_moments_μB": {"V1": [1.42, -1.42], "V2": [1.43, -1.43]}, "list_of_orders": [{"order": "the ground state's order (spins opposed in none of the V1–V2 pairs at 3.34 Å, all of the V2–V2 pairs at 3.35 Å and all at 3.39 Å)", "energy_meV_per_magnetic_atom": -103}, {"order": "spins opposed in all of the V1–V2 pairs at 3.34 Å, none of the V2–V2 pairs at 3.35 Å and all at 3.39 Å", "energy_meV_per_magnetic_atom": -87}, {"order": "spins opposed in all of the V1–V2 pairs at 3.34 Å, all of the V2–V2 pairs at 3.35 Å and none at 3.39 Å", "energy_meV_per_magnetic_atom": -81}, {"order": "parallel spins", "energy_meV_per_magnetic_atom": 0}]}, "ground_state": {"method": "r²SCAN", "program": "dft", "energy_above_hull_meV_per_atom": 40}, "notes_on_the_results": {"notes": ["By their coarse meshes of k-points, the list's energies can be several meV off.", "Spins are opposed in all of the V2–V2 pairs at 3.35 Å and in all at 3.39 Å. The spins form alternating (1 0 −1) layers, 1.6 Å apart.", "This is the lowest state found from 29 collinear starts. The list's distances and energies, per V, are from rougher runs with fewer k-points, on one structure close to the final one. With the two compared states relaxed and with the full k-points, this state lies 73 meV per V below parallel spins. The list leaves out further states, from −77 up.", "The ground state's bands, in r²SCAN, touch or overlap only slightly, and that functional can close a real gap."]}}